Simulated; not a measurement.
{"formula": "NaLi2ICl6", "space_group": "P1", "property": "relaxed structure and formation energy", "method": {"name": "r²SCAN+rVV10", "program": "dft"}, "notes": ["The values with spin–orbit coupling rest on a further run, with no atom moved. All the others leave it out.", "The hull is built from a list of measured and predicted phases of these elements, in the same method. Most of those were relaxed by a learned potential and then loosely by DFT, which in a few left the potential's cell as it was.", "A label such as Li1 counts that element's sites, in the structure's order.", "The formation energy is relative to bcc Na, bcc Li, solid I₂ and Cl₂ molecules.", "Our list of phases has no other structure of this formula, so none was compared.", "The gap of a halide in r²SCAN+rVV10 is typically 25 to 35% too narrow, by our tests."], "caution": "Some of these results are doubtful; see the notes after them.", "values": {"formation_energy_eV_per_atom": -1.345, "energy_above_hull_meV_per_atom": 76, "cohesive_energy_eV_per_atom": 2.72, "band_gap_eV": 2.32, "gap_is_direct": false, "least_direct_gap_eV": 2.41, "density_g_per_cm3": 2.47, "volume_Å3_per_atom": 25.36, "magnetic_order": "none", "formation_energy_with_spin_orbit_eV_per_atom": -1.347, "band_gap_with_spin_orbit_eV": 2.27, "least_direct_gap_with_spin_orbit_eV": 2.27, "dimensions_of_bonding": 3, "is_polar": true, "nearest_neighbours_Å": {"Li–Cl": 2.25, "I–Cl": 2.48, "Na–Cl": 2.7}, "neighbours": {"Na": "6 Cl at 2.70 to 2.95 Å", "Li1": "4 Cl at 2.28 to 2.47 Å [LiCl₄ tetrahedron, angles 103 to 121°]", "Li2": "4 Cl at 2.25 to 2.55 Å [LiCl₄, with angles of 84 to 145°]", "I": "4 Cl at 2.48 to 2.60 Å [ICl₄ square]", "Cl1, Cl2, Cl5 and Cl6": "1 Li at 2.44 to 2.55 Å, 1 I at 2.48 to 2.60 Å and 1 Na at 2.83 to 2.95 Å", "Cl3 and Cl4": "2 Li at 2.25 to 2.31 Å (137 to 140° apart) and 1 Na at 2.70 Å"}, "shortest_distances_of_other_pairs_Å": {"Na–Li": 3.72}, "lowest_mixture_of_other_formulas": [{"formula": "ICl3", "space_group": "P-1", "share_of_atoms": 0.4, "formation_energy_eV_per_atom": -0.355, "structure_is_from": "the Materials Project"}, {"formula": "LiCl", "space_group": "Fm-3m", "share_of_atoms": 0.4, "formation_energy_eV_per_atom": -2.126, "structure_is_from": "the Materials Project"}, {"formula": "NaCl", "space_group": "Fm-3m", "share_of_atoms": 0.2, "formation_energy_eV_per_atom": -2.147, "structure_is_from": "the Materials Project"}], "energy_above_that_mixture_meV_per_atom": 76}, "structure": {"cell": {"a": 6.765, "b": 6.861, "c": 6.572, "alpha": 89.15, "beta": 64.81, "gamma": 68.69}, "sites": [["Na", "1a", 0, 0, 0], ["Li", "1a", 0.4817, 0.3304, 0.8067], ["Li", "1a", 0.4662, 0.8201, 0.2004], ["I", "1a", 0.9993, 0.5199, 0.5056], ["Cl", "1a", 0.2103, 0.249, 0.7042], ["Cl", "1a", 0.1752, 0.7666, 0.5605], ["Cl", "1a", 0.3888, 0.6665, -0.0409], ["Cl", "1a", 0.5577, 0.0985, 0.0455], ["Cl", "1a", 0.831, 0.2667, 0.4356], ["Cl", "1a", 0.7692, 0.7882, 0.3462]], "relaxed_in": "r²SCAN+rVV10", "before_relaxation": {"source": "a calculated one from the Alexandria database", "space_group": "P1", "cell": {"a": 6.804, "b": 7.21, "c": 7.253, "alpha": 81.64, "beta": 66.73, "gamma": 69.65}, "sites": [["Na", "1a", 0, 0, 0], ["Li", "1a", 0.4296, 0.4048, 0.9397], ["Li", "1a", 0.4321, 0.8585, 0.2723], ["I", "1a", 0.9556, 0.5838, 0.6156], ["Cl", "1a", 0.1535, 0.331, 0.8423], ["Cl", "1a", 0.1662, 0.8204, 0.6144], ["Cl", "1a", 0.357, 0.7143, 0.056], ["Cl", "1a", 0.543, 0.133, 0.133], ["Cl", "1a", 0.759, 0.3529, 0.61], ["Cl", "1a", 0.7588, 0.8328, 0.4183]]}}, "notes_on_the_results": {"notes": ["DFT reaches this structure both by itself and after a learned potential has taken the relaxation's first steps. No distortion of lower symmetry was looked for, except any that an order of spins or orbitals brings, so the crystal may be unstable against one.", "The crystal's relaxation moved far from the starting structure.", "Through its 6 Cl, Na shares an edge with 1 Li, and corners with 6 Li and 4 I. Through its 4 Cl, Li1 shares corners with 4 Na, 2 Li (Li–Cl–Li 137 to 140°) and 2 I. Through its 4 Cl, Li2 shares an edge with 1 Na, and corners with 2 Na, 2 Li (Li–Cl–Li 137 to 140°) and 2 I. Through its 4 Cl, I shares corners with 4 Na and 4 Li.", "No moments survive from a start with parallel spins.", "The band gap is indirect, from the zone-boundary point k = (0, 0, 0.5) to the zone-boundary point k = (0, 0.5, 0). The least direct gap lies at the zone-boundary point k = (0, 0.5, 0). Here k is in the reciprocal axes of the conventional cell."], "on_the_method": {"known_error": "On compounds with a large volume per atom in our tests, it missed measured formation enthalpies by 0.06 eV per atom and volumes by 1.7% on average. Its competing phases and elements may have used any of our builds. Put on one zero, their energies agreed within 0.13 meV per atom in nine of ten, but about one magnetic run in fifty ended in another state."}}, "run_times": {"relaxation_and_ground_state": ["The learned potential PET-MAD, first guess at the structure, which DFT may not use (10 atoms): 20 s on 4 vCPUs (AMD EPYC).", "r²SCAN+rVV10 single point, 3 runs (10 atoms): from 13 s (48 k-points, spin-polarised) to 22 s (180 k-points) on 16 vCPUs (Intel Xeon), summing to 49 s.", "r²SCAN+rVV10 single point (10 atoms, 3×3×3 k-mesh): 14 s on 4 vCPUs (Intel Xeon).", "r²SCAN+rVV10 relaxation, 3 runs (10 atoms): from 6 s (3×3×3 k-mesh, 2 steps) to 24 s (48 k-points, 7 steps) on 16 vCPUs (Intel Xeon), summing to 46 s.", "r²SCAN+rVV10 single point with band energies, 2 runs (10 atoms, 48 k-points): 10 s (bands at 30 k-points) and 13 s (bands at 143 k-points) on 16 vCPUs (Intel Xeon).", "r²SCAN+rVV10+SOC single point with band energies (10 atoms, 3×3×3 k-mesh, bands at 13 k-points): 13 s on 16 vCPUs (Intel Xeon).", "Together these used 37 vCPU-minutes."]}}